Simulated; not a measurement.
{"formula": "Ca2ScZrSb4", "space_group": "P2/m", "property": "optical response and colour of a metal", "method": {"name": "r²SCAN+rVV10", "program": "dft", "known_error": "In our tests on 21 metals, its reflectance near 633 nm missed the measured one by 4 percentage points in the median, but by 19 to 28 in copper, TiN and AuAl₂, and in an earlier test by 38 in VN."}, "notes": ["The spectrum is that of independent particles, without local fields or spin–orbit coupling. The free electrons' damping isn't calculated, but taken as 0.1 eV. The transitions between bands are smeared by 0.1 eV, and their lifetimes, which would smooth peaks and dips, are left out.", "A reflectance is a flat surface's at normal incidence, and the colour is that of its mirror reflection in daylight. They and ε are means over polarisations. The film is free-standing and has that mean ε, and the sunlight is AM1.5G. The sphere is far smaller than the wavelength, and a value for a range is a mean over photon energy. The dip is the lowest clear local minimum from 390 to 750 nm, and its place is only rough.", "The lowest plasmon is taken as the first energy at which ε₁ rises through zero with an ε₂ under 2, or under 5 if that zero is sharp. The strongest peak of energy loss can lie far higher. Over 8 eV ε₁ often grazes zero, so the plasmon can be many eV wide, and another zero could have counted. Its energy hasn't been tested against measurement."], "values": {"unscreened_plasma_energy_of_free_electrons_eV": 2.93, "least_unscreened_plasma_energy_over_polarisations_eV": 2.21, "polarisation_of_plasmon_and_onset": "in the direction in which the crystal conducts best", "lowest_plasmon_eV": 14.9, "interband_onset_eV": null, "reflectance_percent": {"450 nm": 30, "550 nm": 32, "633 nm": 40, "650 nm": 42}, "permittivity_at_633_nm": {"ε1": 1.2, "ε2": 9.1}, "dip_in_reflectance": {"wavelength_nm": 460, "reflectance_percent": 29}, "interband_ε2": {"0.5 eV": 20, "0.75 eV": 16, "1 eV": 18, "1.25 eV": 16, "1.5 eV": 14, "2 eV": 8.5, "3 eV": 8.5, "5 eV": 7.7}, "colour_CIELAB": {"L*": 64, "a*": 6, "b*": 4, "C*": 8}, "sunlight_absorbed_by_an_opaque_piece_percent": 58, "daylight_through_a_10_nm_film_percent": 49, "width_of_hyperbolic_range_eV": 0.0, "absorption_of_a_small_sphere_in_water_um2_per_um3": {"400 to 700 nm": 17, "700 to 1350 nm": 7.6}, "mean_interband_ε2_from_800_to_2500_nm": 16}, "structure": {"cell": {"a": 7.326, "b": 4.226, "c": 7.668, "beta": 108.51}, "sites": [["Ca", "1a", 0, 0, 0], ["Ca", "1e", 0.5, 0.5, 0], ["Sc", "1f", 0, 0.5, 0.5], ["Zr", "1g", 0.5, 0, 0.5], ["Sb", "2m", 0.2429, 0, 0.7254], ["Sb", "2n", 0.2588, 0.5, 0.2743]], "relaxed_in": "r²SCAN+rVV10", "starting_structure": "a calculated one from the Alexandria database"}, "ground_state": {"method": "r²SCAN+rVV10", "program": "dft", "energy_above_hull_meV_per_atom": 25, "magnetic_order": "none"}, "notes_on_the_results": {"notes": ["The free electrons' plasma energy is 2.93 eV (3.3 along b, 3.2 along a and 2.2 perpendicular to the ab plane). The plasmon is given for light polarised in the direction in which the crystal conducts best. That polarisation's ε₁ first rises through zero at 0.87 eV, but with an ε₂ of 22 that is too damped to count as a plasmon. The lowest zero that is sharp, or has little loss, is the plasmon at 14.90 eV.", "Up to 8 eV, the mean ε₂ of the transitions between bands has local peaks of 20 at 0.5 eV, 19 at 1.1 eV, 12 at 4.2 eV and 7.8 at 6.7 eV. For light polarised in the direction in which the crystal conducts best, the ε₂ of the transitions between bands is already over 1 at 0.3 eV, the lowest energy that is looked at, so no onset is given. A clear window, in which it stays under 1 just above the plasmon, is looked for only where the plasmon lies under 5 eV.", "At 633 nm, by axis, ε is −1.8 + 9.4i along a, −0.32 + 9.4i along b and 5.7 + 8.4i perpendicular to the ab plane. Depending on the polarisation, the reflectance runs from 33 to 46%, a contrast of 13 points.", "Between 0.5 and 5 eV, a small sphere of it in water absorbs with its most prominent peak at 2.08 eV, where its cross-section for each volume is 19 μm² per μm³ and ε is −0.10 + 7.9i for the polarisation that absorbs most. By 5 eV that cross-section has risen further, to 62. The sphere's plasmon needs ε₁ near −3.5 and a small ε₂.", "From 0.46 eV to 0.86 eV, ε₁ is negative for one polarisation and positive for another, and that is the widest of several such stretches. But to count as hyperbolic it has to be larger in size than ε₂ in both, and no such range is 0.05 eV wide. Within that stretch it comes nearest at 0.61 eV, where ε is −10 + 25i along a and 5.6 + 13i perpendicular to the ab plane."]}, "run_times": {"this_property": ["r²SCAN+rVV10 single point with independent-particle optics (8 atoms, 250 k-points, 134 bands, k·p interpolation between the k-points): 41 s on 16 vCPUs (AMD EPYC)."]}}